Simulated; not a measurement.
{"material": "amorphous SiO₂/largely crystalline HfO₂ with an oxide layer of 50% Gd and 50% Nb", "family": "dipole layers between amorphous silica and largely crystalline hafnia", "design": {"dopant": "Nb", "codopant": "Gd", "share": 50}, "added_cations_1e14_per_cm2": {"Gd": 3.63, "Nb": 3.63}, "method": "Learned potentials made this structure. NEP89 quenched the two films, and PET-MAD relaxed them, and then, with every mass set to 25 u, melted the middle of the stack at 5000 K, held it at 3200 K for 4.5 ps, cooled it to 1400 K in 9 ps and then to 100 K, and relaxed it. r²SCAN in VASP at 420 eV (PAW, Γ point, dipole correction) then relaxed it for up to 12 steps, towards 0.12 eV/Å. Atoms tagged 0 stayed where the potentials put them, and those tagged 2 moved as one body. A threshold shift is the vacuum step of a blank, which is the same stack with a layer of HfO₂, less this stack's. The learned potential is poor for open 4f shells, so it melted Y in place of Gd, and only the DFT relaxation tells the two apart. There Gd is trivalent, with its 4f electrons held in the core, so their levels are left out of the gap. Our DFT code has no PAW file of Eu, Gd or Yb with 4f in the core, so VASP calculated these cells. The undoped ones are our DFT code's.", "check_against_measurements": "This method missed its check: for six elements, differences between mean shifts were 0.32 V off, where 0.25 was allowed and predicting no change gives 0.44. That supports a large change's direction, and not its size. The other quantities are unchecked. Measured with Gd alone, in other stacks: about −0.35 V from a cap of unknown dose, though +0.11 V without the gate's silicon overlayer (Caraveo-Frescas et al., Applied Physics Letters, 2012). No measured shift was compared for Nb.", "limits": "There is no silicon channel, gate metal or fixed charge, and the layer was put at the interface by hand. The potentials have no explicit long-range electrostatics. PET-MAD's energies favour large dipoles more than r²SCAN's do, so it probably exaggerates differences between layers. The slab's free faces can set its gap. The melt's height is fixed by an assumed volume for each oxide, which the added thickness mostly repeats.", "note": "This is one small glass. Its step scatters from glass to glass by 0.6 to 1.2 V, depending on the layer, so only the mean of many is a prediction. A state's shares are of its weight inside VASP's PAW spheres, and another division would give other shares.", "zero_of_the_shifts": "The blank only adds HfO₂ to HfO₂, which should shift nothing, yet its vacuum step lies 0.26 ± 0.05 V from that of the stack with no layer, for an unknown cause. So the zero of these shifts is unsure by about that much, and those from the blank were mostly more negative than the measured ones. This layer's mean shift is negative from the blank and positive from the stack with no layer, so the calculation doesn't show which way it moves a threshold.", "threshold_shift_of_all_cells_V": {"mean": -0.213, "standard_error": 0.074, "cells": 127, "mean_from_the_stack_with_no_layer": 0.05}, "r2SCAN": {"vacuum_step_hafnia_less_silica_eV": -1.801, "slab_gap_eV": 3.393, "highest_filled_state_shares": {"Si": 0.0, "O": 0.91, "Hf": 0.01, "Gd": 0.07, "Nb": 0.01}, "lowest_empty_state_shares": {"Si": 0.0, "O": 0.14, "Hf": 0.04, "Gd": 0.04, "Nb": 0.78}, "threshold_shift_V": 0.95, "largest_force_left_eV_per_angstrom": 0.098, "dopants": {"Gd": {"effective_coordination_number": 4.37, "oxygen_bond_angstrom": 2.219, "share_of_its_oxygens_on_Si": 0.59, "share_of_its_oxygens_on_Hf": 0.18}, "Nb": {"effective_coordination_number": 5.13, "oxygen_bond_angstrom": 1.974, "share_of_its_oxygens_on_Si": 0.25, "share_of_its_oxygens_on_Hf": 0.55}}, "Si_O_Si_bridges": 41, "oxygens_on_one_Si": 14, "O_O_bonds": 0}, "structure_from_the_learned_potentials": {"cell_angstrom": [10.5, 10.5, 30.0], "elements": "Si O Si O O O O O O Si O O O O Si Si O Si O Si O O O O Si O Si Si O O Si O O Si Si Si O O O Si O Si O O O Si Si Si Si O O O O O O O O O O O Si Si O O Si O O Si O O O O O O O Hf Hf O O Hf O O O Hf O O Hf O Hf O O Hf O Hf O O Hf Hf O O Hf O O Hf O O O O Hf Hf Hf O O O O O Hf O Hf O O O O O O O O Hf Hf O O O Hf Hf Hf O O O O O O Hf Hf O O Gd O O Nb O O Nb Nb Gd O O O O O Nb O O O O O Gd O Gd", "tags": "000101000011010100011110011110011111011001010010000110010001110111100011112121111121212121212111112212112121222211122122222112111221221212221222111111111111111111111111", "positions_angstrom": [[9.522, 5.212, 6.635], [1.116, 10.161, 7.846], [8.882, 2.516, 6.628], [2.323, 9.767, 12.382], [2.77, 6.05, 5.803], [8.32, 2.397, 13.033], [8.828, 3.955, 5.851], [6.67, 3.954, 9.201], [2.35, 8.626, 5.92], [1.227, 9.735, 6.256], [9.517, 2.346, 16.509], [0.184, 3.309, 11.982], [7.623, 1.512, 6.361], [4.358, 8.218, 10.307], [9.323, 7.994, 6.575], [3.367, 4.388, 9.38], [2.025, 3.406, 5.54], [4.542, 7.228, 9.086], [2.175, 1.933, 7.591], [2.929, 0.446, 11.412], [6.337, 2.334, 11.154], [0.76, 1.883, 9.714], [2.347, 1.906, 11.802], [5.944, 7.46, 8.267], [6.15, 8.318, 6.887], [4.522, 0.366, 11.684], [8.66, 5.909, 11.245], [10.414, 8.002, 9.613], [2.714, 0.248, 9.801], [8.635, 5.38, 8.003], [1.447, 2.0, 6.134], [7.37, 9.066, 10.58], [1.019, 9.59, 16.963], [5.224, 0.381, 15.712], [7.479, 1.528, 11.97], [1.298, 2.83, 10.949], [1.71, 0.561, 5.413], [4.273, 3.087, 9.693], [8.285, 4.424, 14.806], [3.375, 7.465, 6.371], [9.518, 6.581, 5.792], [7.113, 8.107, 11.889], [7.717, 8.217, 6.467], [4.174, 5.752, 9.778], [3.365, 7.484, 7.996], [2.111, 4.739, 6.516], [0.53, 2.76, 16.155], [8.258, 4.146, 8.978], [6.875, 0.624, 7.527], [3.033, 4.495, 7.812], [9.944, 7.774, 8.081], [4.625, 10.293, 14.266], [8.465, 0.942, 10.84], [5.924, 9.937, 6.98], [8.842, 2.826, 8.226], [9.935, 9.503, 10.012], [4.935, 7.755, 5.916], [0.576, 4.932, 7.015], [10.242, 9.147, 5.886], [1.419, 7.75, 10.057], [8.445, 10.102, 9.938], [5.82, 2.669, 9.654], [5.98, 1.523, 8.52], [9.552, 6.969, 10.498], [5.386, 10.133, 12.826], [8.761, 4.486, 10.47], [7.142, 6.513, 11.384], [1.67, 0.915, 8.743], [10.326, 1.927, 6.256], [8.086, 10.448, 8.372], [2.057, 4.168, 10.331], [10.254, 0.856, 18.981], [8.436, 1.092, 20.927], [8.57, 9.318, 17.184], [1.427, 4.644, 24.583], [1.379, 10.054, 19.134], [8.433, 6.089, 23.052], [3.146, 0.662, 19.062], [10.232, 8.705, 18.908], [10.151, 7.479, 20.498], [6.162, 9.906, 16.594], [1.447, 1.0, 20.927], [6.676, 2.253, 22.577], [10.263, 2.234, 20.459], [1.421, 2.2, 24.52], [6.601, 9.358, 18.965], [3.176, 3.496, 24.159], [1.406, 6.263, 20.894], [6.677, 3.503, 24.163], [1.375, 3.459, 20.15], [4.93, 9.894, 24.579], [3.183, 2.172, 20.373], [10.174, 7.496, 22.562], [3.125, 7.573, 20.453], [8.842, 3.464, 19.817], [3.151, 6.111, 18.982], [8.474, 10.268, 19.053], [4.635, 9.822, 18.418], [6.68, 10.223, 22.766], [8.433, 9.901, 24.577], [6.836, 2.344, 20.354], [3.18, 4.967, 22.767], [4.692, 8.928, 20.408], [6.535, 7.923, 20.517], [10.177, 10.222, 22.756], [6.446, 4.274, 20.101], [3.175, 2.246, 22.571], [10.096, 5.866, 19.102], [4.931, 0.837, 23.057], [10.18, 8.75, 24.145], [1.428, 0.834, 23.044], [10.169, 2.25, 22.565], [7.21, 1.439, 18.61], [3.948, 3.554, 19.177], [8.337, 6.316, 20.898], [8.429, 2.208, 24.529], [4.931, 6.085, 23.056], [6.723, 6.791, 18.812], [3.182, 8.748, 24.149], [6.691, 7.501, 22.57], [3.184, 7.494, 22.567], [3.182, 10.219, 22.759], [4.924, 4.646, 24.587], [2.874, 8.639, 18.543], [1.44, 8.798, 20.705], [1.43, 7.453, 24.515], [5.044, 1.44, 20.855], [1.397, 5.01, 18.825], [8.138, 5.211, 19.098], [8.44, 7.457, 24.528], [6.68, 4.973, 22.774], [8.417, 8.853, 20.589], [8.428, 0.841, 23.051], [1.43, 6.08, 23.048], [5.055, 5.126, 18.798], [4.923, 2.203, 24.533], [6.818, 4.503, 17.665], [4.936, 7.454, 24.526], [8.43, 4.651, 24.584], [10.179, 4.967, 22.763], [4.944, 6.381, 20.828], [6.686, 8.751, 24.155], [10.176, 3.497, 24.155], [1.431, 9.894, 24.57], [3.856, 0.192, 16.603], [7.478, 2.859, 16.431], [10.324, 7.937, 15.079], [1.115, 3.759, 17.329], [10.349, 8.061, 16.88], [6.808, 0.379, 12.882], [4.204, 5.56, 16.808], [6.986, 8.084, 17.1], [9.534, 3.776, 13.506], [2.8, 7.806, 11.564], [1.287, 6.734, 17.282], [8.673, 6.852, 16.994], [0.396, 3.696, 14.745], [8.209, 8.165, 13.027], [1.469, 1.559, 15.665], [3.257, 7.125, 16.919], [5.641, 8.549, 12.537], [2.968, 7.948, 15.32], [9.318, 5.577, 12.717], [6.64, 7.481, 15.456], [4.929, 7.98, 17.526], [8.492, 6.723, 14.582], [5.873, 1.802, 15.522], [2.232, 10.18, 15.157]]}, "structure_after_r2SCAN": {"cell_angstrom": [10.5, 10.5, 30.0], "elements": "Si O Si O O O O O O Si O O O O Si Si O Si O Si O O O O Si O Si Si O O Si O O Si Si Si O O O Si O Si O O O Si Si Si Si O O O O O O O O O O O Si Si O O Si O O Si O O O O O O O Hf Hf O O Hf O O O Hf O O Hf O Hf O O Hf O Hf O O Hf Hf O O Hf O O Hf O O O O Hf Hf Hf O O O O O Hf O Hf O O O O O O O O Hf Hf O O O Hf Hf Hf O O O O O O Hf Hf O O Gd O O Nb O O Nb Nb Gd O O O O O Nb O O O O O Gd O Gd", "tags": "000101000011010100011110011110011111011001010010000110010001110111100011112121111121212121212111112212112121222211122122222112111221221212221222111111111111111111111111", "positions_angstrom": [[9.522, 5.212, 6.635], [1.116, 10.161, 7.846], [8.882, 2.516, 6.628], [2.379, 9.801, 12.393], [2.77, 6.05, 5.803], [8.345, 2.431, 13.064], [8.828, 3.955, 5.851], [6.67, 3.954, 9.201], [2.35, 8.626, 5.92], [1.227, 9.735, 6.256], [9.641, 2.513, 16.366], [0.206, 3.305, 11.971], [7.623, 1.512, 6.361], [4.372, 8.215, 10.316], [9.323, 7.994, 6.575], [3.375, 4.386, 9.375], [2.025, 3.406, 5.54], [4.542, 7.228, 9.086], [2.175, 1.933, 7.591], [2.973, 0.463, 11.395], [6.37, 2.348, 11.154], [0.759, 1.876, 9.718], [2.382, 1.921, 11.786], [5.944, 7.46, 8.267], [6.15, 8.318, 6.887], [4.567, 0.382, 11.66], [8.682, 5.93, 11.212], [10.441, 8.023, 9.601], [2.731, 0.258, 9.794], [8.635, 5.38, 8.003], [1.447, 2.0, 6.134], [7.384, 9.098, 10.548], [1.185, 9.758, 16.965], [5.3, 0.492, 15.676], [7.533, 1.569, 11.97], [1.318, 2.828, 10.934], [1.71, 0.561, 5.413], [4.28, 3.089, 9.702], [8.315, 4.555, 14.778], [3.375, 7.465, 6.371], [9.518, 6.581, 5.792], [7.158, 8.147, 11.859], [7.717, 8.217, 6.467], [4.18, 5.752, 9.773], [3.365, 7.484, 7.996], [2.111, 4.739, 6.516], [0.671, 2.943, 16.087], [8.258, 4.146, 8.978], [6.875, 0.624, 7.527], [3.033, 4.495, 7.812], [9.944, 7.774, 8.081], [4.709, 10.352, 14.251], [8.508, 0.973, 10.832], [5.924, 9.937, 6.98], [8.842, 2.826, 8.226], [9.964, 9.526, 10.002], [4.935, 7.755, 5.916], [0.576, 4.932, 7.015], [10.242, 9.147, 5.886], [1.439, 7.759, 10.074], [8.476, 10.132, 9.928], [5.826, 2.666, 9.659], [5.98, 1.523, 8.52], [9.558, 6.991, 10.461], [5.444, 10.162, 12.801], [8.767, 4.492, 10.468], [7.171, 6.542, 11.393], [1.67, 0.915, 8.743], [10.326, 1.927, 6.256], [8.086, 10.448, 8.372], [2.055, 4.165, 10.31], [10.402, 0.968, 18.954], [8.595, 1.192, 20.885], [8.736, 9.482, 17.166], [1.594, 4.757, 24.525], [1.531, 10.163, 19.106], [8.599, 6.202, 22.995], [3.29, 0.773, 19.035], [10.391, 8.826, 18.889], [10.302, 7.59, 20.452], [6.314, 10.109, 16.582], [1.599, 1.11, 20.886], [6.842, 2.367, 22.519], [10.429, 2.34, 20.413], [1.588, 2.314, 24.462], [6.75, 9.493, 18.95], [3.343, 3.61, 24.101], [1.558, 6.368, 20.844], [6.844, 3.616, 24.105], [1.531, 3.551, 20.077], [5.097, 10.008, 24.521], [3.34, 2.274, 20.334], [10.341, 7.609, 22.504], [3.277, 7.684, 20.406], [8.988, 3.566, 19.824], [3.301, 6.199, 18.966], [8.616, 10.396, 19.038], [4.779, 9.951, 18.391], [6.847, 10.336, 22.708], [8.6, 10.014, 24.519], [6.996, 2.461, 20.329], [3.347, 5.08, 22.709], [4.843, 9.024, 20.36], [6.689, 8.045, 20.476], [10.344, 10.336, 22.698], [6.607, 4.39, 20.094], [3.342, 2.359, 22.514], [10.23, 5.972, 19.075], [5.097, 0.951, 22.999], [10.347, 8.863, 24.087], [1.595, 0.948, 22.987], [10.336, 2.363, 22.508], [7.36, 1.561, 18.598], [4.142, 3.647, 19.178], [8.496, 6.428, 20.869], [8.595, 2.321, 24.471], [5.097, 6.199, 22.998], [6.883, 6.906, 18.796], [3.349, 8.862, 24.092], [6.857, 7.615, 22.513], [3.351, 7.608, 22.509], [3.349, 10.332, 22.701], [5.091, 4.76, 24.529], [3.023, 8.752, 18.525], [1.599, 8.897, 20.668], [1.597, 7.566, 24.457], [5.2, 1.539, 20.816], [1.531, 5.142, 18.801], [8.281, 5.298, 19.115], [8.607, 7.571, 24.47], [6.846, 5.087, 22.716], [8.574, 8.954, 20.542], [8.595, 0.955, 22.993], [1.596, 6.194, 22.991], [5.211, 5.229, 18.798], [5.09, 2.317, 24.475], [6.972, 4.622, 17.671], [5.102, 7.567, 24.468], [8.596, 4.765, 24.526], [10.346, 5.081, 22.705], [5.101, 6.493, 20.787], [6.852, 8.864, 24.097], [10.343, 3.611, 24.097], [1.598, 10.008, 24.512], [3.951, 0.249, 16.582], [7.54, 2.975, 16.359], [10.49, 8.137, 15.014], [1.239, 3.903, 17.301], [10.506, 8.207, 16.85], [6.867, 0.397, 12.859], [4.39, 5.654, 16.805], [7.136, 8.229, 17.075], [9.593, 3.833, 13.509], [2.825, 7.785, 11.616], [1.425, 6.843, 17.275], [8.831, 7.003, 16.953], [0.538, 3.935, 14.715], [8.302, 8.251, 12.951], [1.601, 1.738, 15.585], [3.416, 7.235, 16.886], [5.7, 8.577, 12.535], [3.088, 8.018, 15.258], [9.376, 5.617, 12.672], [6.764, 7.637, 15.409], [5.089, 8.136, 17.509], [8.645, 6.845, 14.544], [5.853, 1.952, 15.465], [2.297, 10.299, 15.069]]}, "run_times": ["melt and quench of 2 cells with the learned potential PET-MAD, 64 runs (168 atoms): 2,176 to 6,065 s each on 4 vCPUs (AMD EPYC, Intel Xeon).", "r²SCAN relaxation in VASP, 128 runs (168 atoms): 936 to 8,833 s each on 16 vCPUs (AMD EPYC, Intel Xeon).", "HSE06 single point in VASP, 4 runs (168 atoms): 1,689 to 2,091 s each on 16 vCPUs (AMD EPYC)."]}